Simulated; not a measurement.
{"formula": "Sr2GaSbO6", "space_group": "Fm-3m", "property": "surface energy and band edges", "of": {"face": "(1 1 0)", "termination": "half a plane of O, with Sr2GaSbO2 at 1.39 Å beneath it as cut"}, "method": {"name": "r²SCAN on a slab, with HSE06 for the band edges that are marked so", "program": "dft", "known_error": "In our tests on ten faces, ionisation energies were on average 0.4 eV off in HSE06 and 0.8 in r²SCAN, and up to 1.1 and 1.7 too low (MgO), and seven faces' affinities 0.3 and 0.4 eV off on average, and up to 0.9 and 1.2; the surface energy is untested."}, "notes": ["The band edges are the crystal's own, and leave out the face's states in the gap.", "The cut leaves half of one plane on each side, and a face that ends in a whole plane can have very different values.", "The cut breaks 27.4 Sr–O (2.78 Å), 4.6 Ga–O (1.97 Å) and 4.6 Sb–O (1.97 Å) bonds per nm², for the two new faces together.", "The slab is bare and stoichiometric. A learned potential (PET-OMat) chose its cut and starting positions, from which r²SCAN relaxed it, with its middle held. A reconstruction may have been missed.", "The values leave out spin–orbit coupling.", "The remaining notes are on the crystal's structure and ground state.", "A real form can lie above another if it is made at high pressure or temperature. DFT can also misrank two forms, as r²SCAN puts rutile above anatase, and hcp Co above bcc.", "The gap in r²SCAN is typically 20 to 30% too narrow, by our tests."], "caution": "Some of these results are doubtful; see the notes after them.", "values": {"surface_energy_J_per_m2": 1.54, "ionisation_energy_eV": 7.1, "electron_affinity_eV": 5.16, "ionisation_energy_hse06_eV": 7.86, "electron_affinity_hse06_eV": 4.9, "gap_at_face_eV": 1.33, "filled_surface_states_above_valence_top_eV": 0.61, "tensile_surface_stress_averaged_over_directions_N_per_m": 0.7, "outer_atoms_move_out_from_slab_middle_A": {"O": -0.23}}, "structure": {"cell": {"a": 7.875}, "sites": [["Sr", "8c", 0.25, 0.25, 0.25], ["Ga", "4a", 0, 0, 0], ["Sb", "4b", 0.5, 0.5, 0.5], ["O", "24e", 0.2501, 0, 0]], "relaxed_in": "r²SCAN", "starting_structure": "a calculated one from the Materials Project", "slab": {"atoms": 60, "thickness_A": 16.7, "surface_cell": {"a": 5.57, "b": 7.87, "gamma": 90.0}}}, "ground_state": {"method": "r²SCAN", "program": "dft", "energy_above_hull_meV_per_atom": 6, "magnetic_order": "none"}, "notes_on_the_results": {"notes": ["Relaxed in a learned potential, the crystal itself gains a little by distorting, which may have lowered this surface energy by up to 0.08 J/m².", "The surface stress isn't converged with thickness: a thinner slab gives 0.5 N/m.", "The remaining notes are on the crystal's structure and ground state.", "The crystal lies 6 meV per atom above another structure of this formula, one from the Materials Project in space group I4/m."]}, "run_times": {"this_property": ["The learned potential PET-OMat, first guess at the structure, which DFT may not use (10 atoms): 8 s on 4 vCPUs (Intel Xeon).", "The learned potential PET-OMat, screening and relaxations of candidate slabs, 3 runs (at most 128 atoms): from 49 s (1 face) to 3.6 min (8 faces) on 16 vCPUs, summing to 7.0 min.", "r²SCAN single point, 8 runs: from 8 s (10 atoms, 112 k-points) to 52 s (50 atoms, 16 k-points, cell with vacuum) on 4 vCPUs (AMD EPYC), summing to 3.5 min.", "r²SCAN single point, 6 runs (cell with vacuum): from 13 s (60 atoms, 6 k-points) to 39 s (100 atoms, 12 k-points) on 16 vCPUs (AMD EPYC), summing to 2.1 min.", "r²SCAN relaxation in a fixed cell (30 atoms, 9 k-points, cell with vacuum, 6 steps): 32 s on 4 vCPUs (AMD EPYC).", "r²SCAN relaxation in a fixed cell, 5 runs (cell with vacuum): from 20 s (50 atoms, 16 k-points, 5 steps) to 35 s (100 atoms, 6 k-points, 9 steps) on 16 vCPUs (AMD EPYC), summing to 2.1 min.", "r²SCAN single point with band energies, 3 runs (cell with vacuum): from 43 s (50 atoms, 36 k-points, bands at 17 k-points) to 96 s (100 atoms, 12 k-points, bands at 18 k-points) on 16 vCPUs (AMD EPYC), summing to 3.1 min.", "r²SCAN single point with band energies (10 atoms, 4×4×4 k-mesh, bands at 1 k-point): 5 s on 4 vCPUs (AMD EPYC).", "HSE06 single point (10 atoms, 4×4×4 k-mesh): 6 s on 16 vCPUs (AMD EPYC).", "HSE06 single point, 3 runs (cell with vacuum): from 27 s (30 atoms, 9 k-points) to 74 s (60 atoms, 6 k-points) on 16 vCPUs (AMD EPYC), summing to 2.5 min.", "Together these used 4.8 vCPU-hours.", "These runs were for 3 cuts of its faces together."]}}